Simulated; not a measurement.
{"formula": "K2NaIBr6", "space_group": "P-1", "property": "refractive index and optical absorption", "method": {"name": "r²SCAN+rVV10 by independent particles, moved to HSE06's gap, without excitons, local fields, phonons or spin–orbit coupling", "program": "dft", "known_error": "In our tests on 54 crystals with direct gaps over 1.2 eV, it missed the refractive index measured below the gap by 3% on average, while Abbe numbers were about a quarter too high, and absorption near the edge was often only half the measured."}, "notes": ["Local fields, which are strong in a molecule or a molecular ion, would lower the index most along its bonds, and can halve the birefringence. If p, d or f levels of I form a band edge, spin–orbit coupling mixes them, which can shrink the spread between polarisations.", "The onsets share the error of HSE06's gap. In our tests on 150 semiconductors to which it gave 1 to 4 eV, HSE06 missed the measured gap by 0.3 eV on average, and was up to about 1 eV too narrow in ionic ones.", "Coordinates of k are in the reciprocal axes of the conventional cell.", "The remaining notes are on the crystal's structure and ground state.", "The gap of a halide in r²SCAN+rVV10 is typically 25 to 35% too narrow, by our tests.", "With spin–orbit coupling a gap in r²SCAN+rVV10 is usually too narrow, so it needn't be nearer the real one than the gap without."], "caution": "Some of these results are doubtful; see the notes after them.", "values": {"refractive_index_at_long_wavelengths": 2.33, "electronic_permittivity": 5.45, "refractive_index_at_589_nm": 3.05, "refractive_index_at_589_nm_by_polarisation": {"at 51° from a": 1.74, "at 40° from b": 2.59, "at 29° from c": 4.27}, "birefringence_at_long_wavelengths": 1.181, "birefringence_at_589_nm": 2.528, "abbe_number": null, "onset_of_direct_absorption_at_1_per_μm_eV": 2.47, "onset_above_band_gap_eV": 0.1, "onset_of_direct_absorption_at_10_per_μm_eV": 2.48, "direct_absorption_at_589_nm_per_μm": 0, "efficiency_of_an_ideal_solar_cell_0.5_μm_thick_by_direct_absorption_percent": 12.5}, "structure": {"cell": {"a": 5.987, "b": 7.105, "c": 9.647, "alpha": 107.16, "beta": 123.92, "gamma": 81.73}, "sites": [["K", "2i", 0.2127, 0.7409, 0.4505], ["Na", "1a", 0, 0, 0], ["I", "1e", 0.5, 0.5, 0], ["Br", "2i", 0.1295, 0.2026, 0.3632], ["Br", "2i", 0.3146, 0.3909, 0.1693], ["Br", "2i", 0.5489, 0.8761, 0.1764]], "relaxed_in": "r²SCAN+rVV10", "starting_structure": "a calculated one from the Alexandria database"}, "ground_state": {"method": "r²SCAN+rVV10", "program": "dft", "energy_above_hull_meV_per_atom": 66, "magnetic_order": "none"}, "notes_on_the_results": {"notes": ["Every transition is moved up by 0.51 eV, which makes the least direct gap 2.47 eV, as in HSE06. The band gap in HSE06 is 2.38 eV, and without phonons nothing is absorbed between the two.", "The transition across r²SCAN+rVV10's least direct gap, at the zone-boundary point k = (0, 0, 0.5), is allowed: its Kane energy 2|p|²/m is 1.36 eV, as a mean over polarisations.", "Some polarisation reaches 1 per μm at 2.47 eV, and at 2.81 eV all of them do, a spread of 0.34 eV. The first polarisation lies at 32° from c and the last at 47° from a, 87° apart.", "Up to 9 eV, the mean ε₂, smoothed by 0.1 eV, has peaks of 24 at 2.6 eV and 3.6 at 3.9 eV.", "The mean index rises by 3.0726 from 656 to 486 nm, for an Abbe number of 0.7, which doesn't count, since the crystal absorbs at or near those wavelengths.", "Sunlight (AM1.5G) offers 7.8 mA/cm² above the band gap of 2.38 eV, of which a film 500 nm thick on a mirror, with no reflection at its front, absorbs 6.6 by direct transitions. With only the radiative loss of a perfect absorber with that gap, a film's efficiency would be 12.5%.", "Spin–orbit coupling, which is left out, narrows the least direct gap by 0.13 eV, and may move the onsets by as much.", "The remaining notes are on the crystal's structure and ground state.", "The crystal's relaxation moved far from the starting structure."]}, "run_times": {"this_property": ["HSE06 single point with band energies (10 atoms, 36 k-points, bands at 8 k-points): 24 s on 16 vCPUs (Intel Xeon).", "r²SCAN+rVV10 single point with independent-particle optics (10 atoms, 60 k-points, 100 bands, k·p interpolation between the k-points): 46 s on 4 vCPUs (Intel Xeon).", "r²SCAN+rVV10 single point with independent-particle optics (10 atoms, 60 k-points, 1 k-point for the optics, 20 empty bands): 29 s on 4 vCPUs (Intel Xeon).", "Together these used 11 vCPU-minutes."]}}